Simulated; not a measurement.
{"material": "amorphous B₂O₃ on SiGe₃", "family": "amorphous insulators on silicon, germanium and other cubic channels", "design": {"channel": "SiGe3", "host": "B", "guest": null, "share": 0.3, "nitrogen": 0}, "what": "one periodic stack of amorphous B₂O₃ and SiGe₃(001), with two interfaces", "formula": "B62Ge64O109Si24", "method": "A stack is periodic, with two abrupt interfaces on SiGe₃(001), and has no native oxide, interlayer, hydrogen or fixed charge. The insulator has just enough extra anions to take the electrons of the faces' cut bonds. The channel is an unstrained, ordered cell of eight atoms, and not a random alloy. The insulator was melted and quenched between the faces by the learned potential PET-MAD, with every mass set to 25 u, under restraints that keep the channel whole, its back bonds free of anions, the anions apart and the film unpolarised. Then r²SCAN relaxed it for up to about eight steps at one k-point, with the channel's inner planes held, and lined up the two sides by the potentials at their atoms. The insulator's edges are medians over 6 cells of the glass alone, which PET-MAD quenched and r²SCAN relaxed. They are from PBE0 with 1/ε∞ of exact exchange, in one snapshot of PET-MAD's zero-point and 300 K vibrations. The channel's edges are HSE06's at r²SCAN's lattice, with the valence edge raised as spin–orbit coupling raises r²SCAN's. The code is our DFT code, but for the channel's lattice and spin–orbit shift and the glass's ε∞, which are VASP's.", "check_against_measurements": {"summary": "This method failed its check, against internal photoemission from one group on 12 channels and photoemission from seven groups on silicon. Between channels, a change in the insulator's conduction edge over the channel's valence edge was 0.68 eV off (root mean square), where 0.5 was allowed and predicting no change gives 0.70. A change of insulator was 0.69 eV off for electrons, against 0.64, and 0.87 for holes, against 0.92. Without silica, both were about twice as far off as predicting no change. Against internal photoemission, the conduction edges of insulators other than silica lay 0.5 eV too low on silicon, on average, and 0.5 eV too high on germanium. Barriers for holes were 0.7 eV too high on average, and Al₂O₃'s and HfO₂'s on silicon 0.9 to 2.3 eV too high. Nine of the alloy channels weren't compared, SiGe among them. The channel's gap, which the barrier for electrons subtracts, is unchecked, as are the density, the permittivity and the bonds.", "properties": {}}, "caveats": ["The potential feels no long-range field, and it sets where the ions near the interface end up, and so the interface's dipole. Melting eight pairs again in r²SCAN moved their mean barriers by up to 0.7 eV, and the standard errors leave that out.", "A stack has a gap if r²SCAN gives it over 0.3 eV at its one k-point. The others are averaged in, and the mean is unsound if they are the majority.", "By our own rule, a cell is partly crystallised if its cations' strongest Bragg peak is over half a perfect crystal's. Glassy ones have 0.15 to 0.4 of it, and some lie between.", "The hybrid's gaps of these glasses can miss those of real films by about 2 eV either way. Silica's is 9.9 eV against a measured 8.9 (Afanas'ev and Stesmans, 2000)."], "this_stack": {"electron_barrier_ev": 4.122, "hole_barrier_ev": 5.444, "r2scan_gap_at_one_k_point_ev": 0.514}, "mean_of_all_stacks": {"electron_barrier_ev": 4.46, "hole_barrier_ev": 5.106, "percent_with_a_gap": 80.0}, "partly_crystallised": false, "strongest_bragg_peak_of_the_cations": 0.138, "mean_atom_of_the_channel_faces": {"bonds_to_insulator_anions": 2.0, "bonds_to_insulator_cations": 0.0, "bonds_along_the_face": 0.0, "share_with_under_four_bonds": 0.125}, "largest_force_left_ev_angstrom": 0.359, "quench_ps": 14.7, "structure_from_learned_potential": {"lattice_angstrom": [[11.229, 0.0, 0.0], [0.0, 11.229, 0.0], [0.0, 0.0, 34.079]], "sites_fractional": [["Ge", 0.0334, 0.0231, 0.4131], ["Ge", 0.2328, 0.2368, 0.4042], ["Ge", 0.9765, 0.474, 0.4098], ["Ge", 0.2841, 0.7644, 0.4113], ["Ge", 0.4538, 0.0013, 0.4282], ["Ge", 0.772, 0.2566, 0.4126], ["Ge", 0.5202, 0.5022, 0.4004], ["Ge", 0.7224, 0.7415, 0.4036], ["Ge", 0.3742, 0.1116, 0.3704], ["Ge", 0.3748, 0.6236, 0.3661], ["Ge", 0.8757, 0.1118, 0.3715], ["Ge", 0.8705, 0.6191, 0.369], ["Si", 0.1218, 0.3789, 0.368], ["Si", 0.1367, 0.8761, 0.3732], ["Si", 0.6385, 0.3615, 0.3675], ["Si", 0.6036, 0.8875, 0.3692], ["Si", 0.2486, 0.9943, 0.3294], ["Si", 0.2465, 0.4985, 0.329], ["Si", 0.7458, 0.9925, 0.3306], ["Si", 0.7485, 0.4963, 0.3283], ["Ge", 0.9971, 0.2473, 0.3301], ["Ge", 0.0038, 0.7529, 0.3323], ["Ge", 0.5, 0.2447, 0.3307], ["Ge", 0.5022, 0.7525, 0.3275], ["Ge", 0.1264, 0.1236, 0.2883], ["Ge", 0.3736, 0.3764, 0.2883], ["Ge", 0.1264, 0.6236, 0.2883], ["Ge", 0.3736, 0.8764, 0.2883], ["Ge", 0.6264, 0.1236, 0.2883], ["Ge", 0.8736, 0.3764, 0.2883], ["Ge", 0.6264, 0.6236, 0.2883], ["Ge", 0.8736, 0.8764, 0.2883], ["Ge", 0.0014, 0.9986, 0.2462], ["Ge", 0.2486, 0.2514, 0.2462], ["Ge", 0.0014, 0.4986, 0.2462], ["Ge", 0.2486, 0.7514, 0.2462], ["Ge", 0.5014, 0.9986, 0.2462], ["Ge", 0.7486, 0.2514, 0.2462], ["Ge", 0.5014, 0.4986, 0.2462], ["Ge", 0.7486, 0.7514, 0.2462], ["Ge", 0.3736, 0.1236, 0.205], ["Ge", 0.3736, 0.6236, 0.205], ["Ge", 0.8736, 0.1236, 0.205], ["Ge", 0.8736, 0.6236, 0.205], ["Si", 0.1264, 0.3764, 0.205], ["Si", 0.1264, 0.8764, 0.205], ["Si", 0.6264, 0.3764, 0.205], ["Si", 0.6264, 0.8764, 0.205], ["Si", 0.2486, 0.9986, 0.1648], ["Si", 0.2486, 0.4986, 0.1648], ["Si", 0.7486, 0.9986, 0.1648], ["Si", 0.7486, 0.4986, 0.1648], ["Ge", 0.0014, 0.2514, 0.1647], ["Ge", 0.0014, 0.7514, 0.1647], ["Ge", 0.5014, 0.2514, 0.1647], ["Ge", 0.5014, 0.7514, 0.1647], ["Ge", 0.1264, 0.1236, 0.1236], ["Ge", 0.3736, 0.3764, 0.1236], ["Ge", 0.1264, 0.6236, 0.1236], ["Ge", 0.3736, 0.8764, 0.1236], ["Ge", 0.6264, 0.1236, 0.1236], ["Ge", 0.8736, 0.3764, 0.1236], ["Ge", 0.6264, 0.6236, 0.1236], ["Ge", 0.8736, 0.8764, 0.1236], ["Ge", 0.0061, 0.9931, 0.0817], ["Ge", 0.2524, 0.2468, 0.0797], ["Ge", 0.0002, 0.5021, 0.0816], ["Ge", 0.2489, 0.7551, 0.0826], ["Ge", 0.4972, 0.0006, 0.0806], ["Ge", 0.7542, 0.2479, 0.0822], ["Ge", 0.5054, 0.4983, 0.0813], ["Ge", 0.7494, 0.7513, 0.0798], ["Ge", 0.3654, 0.1113, 0.0336], ["Ge", 0.3836, 0.6325, 0.0438], ["Ge", 0.8826, 0.1222, 0.042], ["Ge", 0.8776, 0.6284, 0.0379], ["Si", 0.1393, 0.3868, 0.0434], ["Si", 0.1484, 0.8945, 0.0412], ["Si", 0.641, 0.3826, 0.0419], ["Si", 0.6289, 0.8858, 0.0411], ["Si", 0.3166, 0.9924, 0.9743], ["Si", 0.2442, 0.5308, 0.0058], ["Si", 0.7345, 0.0268, 0.0034], ["Si", 0.7848, 0.473, 0.9991], ["Ge", 0.0012, 0.2712, 0.0069], ["Ge", 0.0383, 0.7443, 0.0054], ["Ge", 0.532, 0.2333, 0.0071], ["Ge", 0.4893, 0.7736, 0.0014], ["B", 0.9504, 0.4976, 0.7417], ["B", 0.1874, 0.3458, 0.8748], ["O", 0.8787, 0.5041, 0.6403], ["B", 0.1942, 0.1666, 0.7219], ["B", 0.8764, 0.6067, 0.6193], ["B", 0.3459, 0.4122, 0.4478], ["O", 0.5878, 0.8672, 0.8393], ["B", 0.8091, 0.2494, 0.8944], ["O", 0.3614, 0.8615, 0.9872], ["B", 0.0885, 0.9622, 0.4887], ["B", 0.4728, 0.3928, 0.8222], ["B", 0.6148, 0.5782, 0.4681], ["B", 0.9838, 0.1577, 0.7416], ["O", 0.6871, 0.9853, 0.5877], ["O", 0.6208, 0.4353, 0.9001], ["O", 0.939, 0.7064, 0.6284], ["B", 0.8478, 0.1743, 0.8026], ["O", 0.2579, 0.4951, 0.4491], ["B", 0.2551, 0.3784, 0.8067], ["O", 0.2921, 0.992, 0.6039], ["O", 0.5815, 0.4016, 0.805], ["O", 0.9621, 0.7484, 0.889], ["B", 0.884, 0.4689, 0.6781], ["B", 0.9838, 0.6871, 0.8553], ["B", 0.5076, 0.3969, 0.8969], ["O", 0.2585, 0.6064, 0.6456], ["B", 0.2286, 0.5056, 0.7541], ["O", 0.567, 0.7126, 0.888], ["B", 0.2626, 0.8922, 0.6245], ["B", 0.7138, 0.68, 0.5791], ["O", 0.8118, 0.3561, 0.9141], ["O", 0.818, 0.8575, 0.5106], ["B", 0.608, 0.6665, 0.7831], ["O", 0.7269, 0.1978, 0.4584], ["O", 0.2178, 0.6114, 0.5786], ["B", 0.1429, 0.0026, 0.9201], ["B", 0.4849, 0.4684, 0.6772], ["B", 0.7622, 0.935, 0.9288], ["B", 0.5307, 0.9644, 0.8543], ["O", 0.0246, 0.5493, 0.453], ["O", 0.0271, 0.0102, 0.9103], ["O", 0.8728, 0.3691, 0.4288], ["O", 0.9981, 0.9766, 0.4616], ["O", 0.4119, 0.8481, 0.4255], ["O", 0.9435, 0.2189, 0.6395], ["O", 0.598, 0.7704, 0.7615], ["B", 0.9764, 0.1398, 0.6674], ["O", 0.2276, 0.9882, 0.8916], ["B", 0.6866, 0.1271, 0.8495], ["B", 0.7442, 0.8859, 0.5995], ["B", 0.2538, 0.6698, 0.6117], ["B", 0.5277, 0.942, 0.6927], ["O", 0.0533, 0.8241, 0.586], ["O", 0.4522, 0.3869, 0.8616], ["B", 0.921, 0.0606, 0.902], ["B", 0.6615, 0.2195, 0.5892], ["O", 0.419, 0.9501, 0.8695], ["O", 0.9603, 0.7421, 0.473], ["O", 0.2137, 0.3142, 0.8377], ["B", 0.7062, 0.9129, 0.5085], ["B", 0.0214, 0.7161, 0.9229], ["B", 0.7996, 0.3333, 0.5531], ["O", 0.9355, 0.1497, 0.7051], ["O", 0.8402, 0.5827, 0.4871], ["B", 0.3314, 0.629, 0.6767], ["B", 0.8908, 0.3905, 0.7983], ["O", 0.608, 0.8463, 0.5165], ["O", 0.2601, 0.2973, 0.9599], ["O", 0.8602, 0.2887, 0.8169], ["O", 0.4418, 0.3615, 0.9294], ["O", 0.303, 0.0033, 0.5361], ["O", 0.1778, 0.9996, 0.9593], ["O", 0.4869, 0.9168, 0.7276], ["B", 0.7791, 0.4817, 0.4984], ["B", 0.0923, 0.8459, 0.5487], ["B", 0.3069, 0.0031, 0.4963], ["O", 0.9096, 0.1798, 0.896], ["B", 0.6787, 0.4073, 0.7012], ["O", 0.3226, 0.4938, 0.9669], ["B", 0.9114, 0.6002, 0.8004], ["O", 0.6653, 0.8664, 0.9218], ["B", 0.1243, 0.5624, 0.8874], ["B", 0.5849, 0.7505, 0.8502], ["B", 0.492, 0.8183, 0.7518], ["O", 0.3043, 0.7114, 0.7048], ["O", 0.2959, 0.784, 0.6092], ["O", 0.2329, 0.5764, 0.5116], ["O", 0.6323, 0.6001, 0.4262], ["O", 0.1919, 0.4619, 0.8886], ["O", 0.1182, 0.1514, 0.4256], ["O", 0.4448, 0.582, 0.6773], ["O", 0.8874, 0.3749, 0.9935], ["B", 0.5925, 0.7684, 0.9227], ["O", 0.3203, 0.2948, 0.4433], ["O", 0.0737, 0.6023, 0.8534], ["B", 0.3483, 0.9923, 0.8983], ["O", 0.606, 0.0407, 0.4348], ["O", 0.637, 0.3711, 0.7381], ["B", 0.7187, 0.4295, 0.9232], ["O", 0.4147, 0.37, 0.6826], ["O", 0.2793, 0.2499, 0.715], ["O", 0.6051, 0.4518, 0.6733], ["O", 0.9434, 0.6032, 0.7619], ["O", 0.2337, 0.7057, 0.4562], ["O", 0.9746, 0.5034, 0.7025], ["O", 0.9156, 0.7013, 0.8229], ["B", 0.8558, 0.8069, 0.4765], ["O", 0.5614, 0.151, 0.5877], ["O", 0.7637, 0.1027, 0.8197], ["O", 0.9941, 0.775, 0.9562], ["O", 0.1393, 0.6239, 0.9975], ["O", 0.6635, 0.4803, 0.4852], ["B", 0.3614, 0.9881, 0.5707], ["O", 0.2089, 0.0575, 0.7046], ["O", 0.2643, 0.4658, 0.7182], ["O", 0.0587, 0.2298, 0.9604], ["O", 0.3925, 0.0278, 0.9345], ["O", 0.2043, 0.9732, 0.4758], ["O", 0.6846, 0.296, 0.5585], ["O", 0.7969, 0.3994, 0.6944], ["O", 0.2454, 0.6207, 0.7649], ["O", 0.201, 0.9018, 0.6586], ["O", 0.5432, 0.7219, 0.9558], ["O", 0.4795, 0.9629, 0.5734], ["O", 0.5635, 0.9666, 0.66], ["O", 0.9138, 0.1305, 0.7731], ["B", 0.9453, 0.6212, 0.4719], ["O", 0.7762, 0.8149, 0.4456], ["O", 0.0563, 0.9401, 0.5267], ["O", 0.3746, 0.3894, 0.798], ["B", 0.3118, 0.7023, 0.7444], ["O", 0.931, 0.3911, 0.7604], ["O", 0.6993, 0.0301, 0.4985], ["O", 0.054, 0.0514, 0.6566], ["O", 0.8647, 0.8954, 0.605], ["O", 0.6007, 0.6623, 0.8228], ["O", 0.1578, 0.2581, 0.9006], ["O", 0.5569, 0.6691, 0.4856], ["B", 0.3159, 0.3602, 0.7055], ["B", 0.3412, 0.3853, 0.9501], ["O", 0.178, 0.4305, 0.7814], ["O", 0.1037, 0.6246, 0.9213], ["O", 0.6275, 0.5651, 0.7619], ["O", 0.8045, 0.6034, 0.5863], ["O", 0.6883, 0.7773, 0.6013], ["B", 0.2065, 0.6543, 0.5414], ["O", 0.4634, 0.449, 0.4459], ["O", 0.7977, 0.9615, 0.9667], ["B", 0.8573, 0.2432, 0.613], ["O", 0.4053, 0.0377, 0.4762], ["B", 0.157, 0.2644, 0.9407], ["O", 0.1015, 0.1877, 0.7469], ["B", 0.5733, 0.0298, 0.5853], ["B", 0.1539, 0.0049, 0.6734], ["B", 0.6138, 0.4447, 0.7687], ["O", 0.8748, 0.496, 0.8179], ["B", 0.9503, 0.8099, 0.6065], ["O", 0.8875, 0.3015, 0.5789], ["B", 0.2396, 0.595, 0.4722], ["O", 0.7416, 0.2092, 0.6194], ["O", 0.8314, 0.4017, 0.5217], ["B", 0.674, 0.0892, 0.4646], ["O", 0.7259, 0.5009, 0.9563], ["O", 0.5769, 0.075, 0.8518], ["B", 0.6022, 0.7247, 0.5184], ["O", 0.1688, 0.7659, 0.5318], ["O", 0.8213, 0.9875, 0.8988], ["O", 0.7057, 0.2116, 0.8779], ["O", 0.642, 0.1302, 0.9885], ["O", 0.3883, 0.7707, 0.766], ["O", 0.6448, 0.6536, 0.547]]}, "structure_after_r2scan": {"lattice_angstrom": [[11.229, 0.0, 0.0], [0.0, 11.229, 0.0], [0.0, 0.0, 34.079]], "sites_fractional": [["Ge", 0.0178, 0.0211, 0.4111], ["Ge", 0.2117, 0.2425, 0.4075], ["Ge", 0.967, 0.4785, 0.4082], ["Ge", 0.2794, 0.7741, 0.4129], ["Ge", 0.4362, 0.0146, 0.4325], ["Ge", 0.7638, 0.2657, 0.4103], ["Ge", 0.5123, 0.5025, 0.4017], ["Ge", 0.7204, 0.7729, 0.3989], ["Ge", 0.3642, 0.1237, 0.3746], ["Ge", 0.3696, 0.628, 0.3685], ["Ge", 0.8645, 0.1146, 0.3709], ["Ge", 0.8605, 0.6271, 0.3697], ["Si", 0.1136, 0.3829, 0.3673], ["Si", 0.1323, 0.8788, 0.3734], ["Si", 0.6351, 0.3735, 0.3663], ["Si", 0.588, 0.9055, 0.3664], ["Si", 0.2491, 0.9982, 0.3304], ["Si", 0.2462, 0.4995, 0.3292], ["Si", 0.7426, 0.9909, 0.3289], ["Si", 0.7498, 0.5002, 0.3269], ["Ge", 0.9942, 0.2454, 0.3296], ["Ge", 0.0024, 0.7527, 0.3317], ["Ge", 0.4983, 0.2467, 0.3314], ["Ge", 0.5014, 0.7515, 0.3279], ["Ge", 0.1264, 0.1236, 0.2883], ["Ge", 0.3736, 0.3764, 0.2883], ["Ge", 0.1264, 0.6236, 0.2883], ["Ge", 0.3736, 0.8764, 0.2883], ["Ge", 0.6264, 0.1236, 0.2883], ["Ge", 0.8736, 0.3764, 0.2883], ["Ge", 0.6264, 0.6236, 0.2883], ["Ge", 0.8736, 0.8764, 0.2883], ["Ge", 0.0014, 0.9986, 0.2462], ["Ge", 0.2486, 0.2514, 0.2462], ["Ge", 0.0014, 0.4986, 0.2462], ["Ge", 0.2486, 0.7514, 0.2462], ["Ge", 0.5014, 0.9986, 0.2462], ["Ge", 0.7486, 0.2514, 0.2462], ["Ge", 0.5014, 0.4986, 0.2462], ["Ge", 0.7486, 0.7514, 0.2462], ["Ge", 0.3736, 0.1236, 0.205], ["Ge", 0.3736, 0.6236, 0.205], ["Ge", 0.8736, 0.1236, 0.205], ["Ge", 0.8736, 0.6236, 0.205], ["Si", 0.1264, 0.3764, 0.205], ["Si", 0.1264, 0.8764, 0.205], ["Si", 0.6264, 0.3764, 0.205], ["Si", 0.6264, 0.8764, 0.205], ["Si", 0.2486, 0.9986, 0.1648], ["Si", 0.2486, 0.4986, 0.1648], ["Si", 0.7486, 0.9986, 0.1648], ["Si", 0.7486, 0.4986, 0.1648], ["Ge", 0.0014, 0.2514, 0.1647], ["Ge", 0.0014, 0.7514, 0.1647], ["Ge", 0.5014, 0.2514, 0.1647], ["Ge", 0.5014, 0.7514, 0.1647], ["Ge", 0.1264, 0.1236, 0.1236], ["Ge", 0.3736, 0.3764, 0.1236], ["Ge", 0.1264, 0.6236, 0.1236], ["Ge", 0.3736, 0.8764, 0.1236], ["Ge", 0.6264, 0.1236, 0.1236], ["Ge", 0.8736, 0.3764, 0.1236], ["Ge", 0.6264, 0.6236, 0.1236], ["Ge", 0.8736, 0.8764, 0.1236], ["Ge", 0.0047, 0.9938, 0.0824], ["Ge", 0.2497, 0.2467, 0.0801], ["Ge", 0.9974, 0.5028, 0.0816], ["Ge", 0.2481, 0.7552, 0.0831], ["Ge", 0.4967, 0.9998, 0.08], ["Ge", 0.7532, 0.2492, 0.0826], ["Ge", 0.5051, 0.4985, 0.082], ["Ge", 0.7479, 0.7512, 0.0801], ["Ge", 0.3514, 0.1031, 0.0338], ["Ge", 0.3806, 0.6303, 0.0441], ["Ge", 0.8805, 0.1224, 0.0421], ["Ge", 0.8742, 0.6291, 0.0368], ["Si", 0.1342, 0.3845, 0.0433], ["Si", 0.1504, 0.899, 0.0419], ["Si", 0.6393, 0.3842, 0.0416], ["Si", 0.6269, 0.8829, 0.0398], ["Si", 0.3101, 0.9889, 0.9749], ["Si", 0.2374, 0.5304, 0.007], ["Si", 0.7312, 0.0295, 0.0041], ["Si", 0.7825, 0.4702, 0.9986], ["Ge", 0.9976, 0.2699, 0.0061], ["Ge", 0.0386, 0.7477, 0.0072], ["Ge", 0.5264, 0.226, 0.0122], ["Ge", 0.4832, 0.7712, 0.0016], ["B", 0.9277, 0.4904, 0.7444], ["B", 0.1672, 0.3594, 0.8773], ["O", 0.8261, 0.524, 0.6474], ["B", 0.1566, 0.1828, 0.7275], ["B", 0.8068, 0.6227, 0.6251], ["B", 0.3355, 0.4099, 0.4484], ["O", 0.5919, 0.8595, 0.8439], ["B", 0.7995, 0.2378, 0.8938], ["O", 0.3552, 0.8559, 0.9856], ["B", 0.0665, 0.9665, 0.4898], ["B", 0.4396, 0.415, 0.8296], ["B", 0.607, 0.6167, 0.469], ["B", 0.9412, 0.1565, 0.738], ["O", 0.6518, 0.0206, 0.599], ["O", 0.6111, 0.423, 0.9007], ["O", 0.8791, 0.7193, 0.6264], ["B", 0.81, 0.1618, 0.7985], ["O", 0.2896, 0.5219, 0.4518], ["B", 0.2202, 0.4289, 0.8109], ["O", 0.2703, 0.0235, 0.6068], ["O", 0.5447, 0.4023, 0.8103], ["O", 0.934, 0.7387, 0.8935], ["B", 0.844, 0.4853, 0.6842], ["B", 0.95, 0.6699, 0.861], ["B", 0.4954, 0.393, 0.9017], ["O", 0.236, 0.6446, 0.649], ["B", 0.2068, 0.5517, 0.7549], ["O", 0.5961, 0.701, 0.8911], ["B", 0.2472, 0.9214, 0.6268], ["B", 0.6389, 0.7049, 0.5878], ["O", 0.8032, 0.3448, 0.9135], ["O", 0.8163, 0.856, 0.5013], ["B", 0.5776, 0.6648, 0.7854], ["O", 0.7079, 0.2109, 0.4553], ["O", 0.2124, 0.6318, 0.5809], ["B", 0.1364, 0.994, 0.9204], ["B", 0.4475, 0.4314, 0.6779], ["B", 0.7603, 0.9345, 0.9305], ["B", 0.523, 0.9489, 0.8585], ["O", 0.0205, 0.5528, 0.4513], ["O", 0.022, 0.0034, 0.9091], ["O", 0.8694, 0.3704, 0.4284], ["O", 0.9775, 0.9676, 0.4608], ["O", 0.4039, 0.8603, 0.4285], ["O", 0.9462, 0.2342, 0.634], ["O", 0.5742, 0.7713, 0.7658], ["B", 0.9601, 0.1603, 0.6652], ["O", 0.2214, 0.9706, 0.8924], ["B", 0.6652, 0.117, 0.8508], ["B", 0.6949, 0.909, 0.5999], ["B", 0.2371, 0.6987, 0.6132], ["B", 0.4969, 0.9811, 0.6958], ["O", 0.0077, 0.8151, 0.5834], ["O", 0.4244, 0.3993, 0.8689], ["B", 0.914, 0.0495, 0.9007], ["B", 0.6542, 0.2621, 0.5918], ["O", 0.4135, 0.9219, 0.8733], ["O", 0.9631, 0.7524, 0.4628], ["O", 0.1705, 0.3536, 0.8376], ["B", 0.7204, 0.9281, 0.5072], ["B", 0.0121, 0.7271, 0.9248], ["B", 0.7904, 0.3778, 0.5548], ["O", 0.9083, 0.1853, 0.7004], ["O", 0.8276, 0.6021, 0.477], ["B", 0.329, 0.6234, 0.6733], ["B", 0.8713, 0.3742, 0.7989], ["O", 0.6262, 0.8782, 0.5271], ["O", 0.2538, 0.2854, 0.9605], ["O", 0.8384, 0.2697, 0.8153], ["O", 0.4416, 0.3519, 0.9354], ["O", 0.269, 0.0282, 0.5387], ["O", 0.1707, 0.9994, 0.9594], ["O", 0.521, 0.9431, 0.7312], ["B", 0.7648, 0.5177, 0.4975], ["B", 0.0596, 0.846, 0.5485], ["B", 0.2803, 0.0221, 0.499], ["O", 0.9, 0.1684, 0.8945], ["B", 0.6404, 0.4003, 0.7075], ["O", 0.3149, 0.4838, 0.9691], ["B", 0.88, 0.5842, 0.8042], ["O", 0.6639, 0.8618, 0.9315], ["B", 0.1092, 0.5678, 0.8923], ["B", 0.5946, 0.7418, 0.8536], ["B", 0.4876, 0.8421, 0.7519], ["O", 0.3567, 0.7013, 0.7032], ["O", 0.2721, 0.815, 0.6089], ["O", 0.231, 0.5903, 0.5141], ["O", 0.6064, 0.6123, 0.4283], ["O", 0.1747, 0.4671, 0.8971], ["O", 0.0957, 0.1513, 0.4257], ["O", 0.411, 0.5376, 0.6639], ["O", 0.8875, 0.376, 0.9919], ["B", 0.599, 0.7597, 0.9264], ["O", 0.2674, 0.3099, 0.4512], ["O", 0.0364, 0.5817, 0.8604], ["B", 0.3414, 0.9753, 0.9], ["O", 0.5891, 0.0388, 0.4414], ["O", 0.599, 0.366, 0.7444], ["B", 0.7114, 0.4194, 0.9232], ["O", 0.3721, 0.3477, 0.6941], ["O", 0.21, 0.2892, 0.7357], ["O", 0.5675, 0.4078, 0.6761], ["O", 0.9088, 0.5933, 0.7654], ["O", 0.2271, 0.7202, 0.4585], ["O", 0.9478, 0.5014, 0.7047], ["O", 0.8814, 0.6815, 0.8285], ["B", 0.8752, 0.842, 0.4654], ["O", 0.5494, 0.2009, 0.5925], ["O", 0.7286, 0.0922, 0.8176], ["O", 0.988, 0.7846, 0.9584], ["O", 0.1366, 0.6256, 0.9962], ["O", 0.6444, 0.5206, 0.4907], ["B", 0.3343, 0.0272, 0.5724], ["O", 0.2006, 0.1086, 0.6995], ["O", 0.2502, 0.4922, 0.7229], ["O", 0.0495, 0.2295, 0.9584], ["O", 0.385, 0.0229, 0.9345], ["O", 0.1804, 0.9879, 0.4779], ["O", 0.6766, 0.3381, 0.5609], ["O", 0.7574, 0.4282, 0.7055], ["O", 0.2222, 0.6715, 0.7575], ["O", 0.1929, 0.9289, 0.6626], ["O", 0.534, 0.7114, 0.956], ["O", 0.4543, 0.0232, 0.5732], ["O", 0.4796, 0.0155, 0.6624], ["O", 0.8537, 0.1245, 0.7638], ["B", 0.94, 0.6344, 0.4653], ["O", 0.8004, 0.8598, 0.4326], ["O", 0.0299, 0.9443, 0.5272], ["O", 0.3416, 0.4427, 0.807], ["B", 0.3124, 0.7311, 0.7387], ["O", 0.9226, 0.3811, 0.7624], ["O", 0.7186, 0.0449, 0.4965], ["O", 0.0308, 0.0612, 0.6605], ["O", 0.8162, 0.8985, 0.593], ["O", 0.5931, 0.656, 0.8248], ["O", 0.1555, 0.2598, 0.8994], ["O", 0.5736, 0.7227, 0.4848], ["B", 0.2765, 0.373, 0.717], ["B", 0.335, 0.3746, 0.9534], ["O", 0.1524, 0.4921, 0.7853], ["O", 0.1101, 0.6535, 0.9206], ["O", 0.5712, 0.5629, 0.7635], ["O", 0.7122, 0.6155, 0.5996], ["O", 0.6276, 0.8098, 0.6079], ["B", 0.1948, 0.6667, 0.543], ["O", 0.4526, 0.4007, 0.4367], ["O", 0.8002, 0.9827, 0.9653], ["B", 0.8556, 0.275, 0.6115], ["O", 0.3824, 0.0509, 0.4803], ["B", 0.151, 0.2599, 0.94], ["O", 0.0577, 0.1528, 0.7491], ["B", 0.5478, 0.0789, 0.5905], ["B", 0.1409, 0.0334, 0.6743], ["B", 0.5712, 0.4433, 0.7734], ["O", 0.847, 0.4761, 0.8196], ["B", 0.8981, 0.8127, 0.6006], ["O", 0.8813, 0.3434, 0.5793], ["B", 0.2447, 0.6109, 0.4748], ["O", 0.7402, 0.2441, 0.62], ["O", 0.8211, 0.45, 0.5243], ["B", 0.6682, 0.0989, 0.4646], ["O", 0.7218, 0.4935, 0.9554], ["O", 0.5573, 0.064, 0.8572], ["B", 0.5919, 0.7625, 0.5225], ["O", 0.1432, 0.772, 0.5328], ["O", 0.8163, 0.9729, 0.8976], ["O", 0.695, 0.1997, 0.8783], ["O", 0.6336, 0.1299, 0.9901], ["O", 0.3696, 0.8201, 0.7588], ["O", 0.5784, 0.687, 0.5533]]}, "definitions": "The barrier for holes is the channel's valence edge less the insulator's, and that for electrons is the insulator's conduction edge less the channel's. By our own rule, the glass's valence edge passes over one filled level for every 20 anions, which in oxides usually puts it 0.2 to 0.7 eV under the highest, and with nitrogen can put it further. Its conduction edge passes over up to as many empty levels that are spread over fewer than ten atoms.", "run_times": ["r²SCAN and HSE06 on the channel's crystal in our DFT code (8 atoms): 227 s on 16 vCPUs (AMD EPYC).", "melt, quench and vibrations of the glass with PET-MAD, 6 runs (130 atoms): 1,594 to 1,760 s each on 4 vCPUs (Intel Xeon).", "r²SCAN relaxation of the glass in our DFT code, 6 runs (130 atoms): 505 to 1,236 s each on 16 vCPUs (AMD EPYC, Intel Xeon).", "levels of the glass in our DFT code, once with HSE06 and twice with dielectric-dependent PBE0, 6 runs (130 atoms): 222 to 370 s each on 16 vCPUs (AMD EPYC, Intel Xeon).", "melt and quench of the insulator on the channel with PET-MAD, 10 runs (259 atoms): 633 to 2,211 s each on 16 vCPUs (AMD EPYC, Intel Xeon).", "r²SCAN relaxation of the stack in our DFT code, 10 runs (259 atoms): 213 to 489 s each on 16 vCPUs (AMD EPYC, Intel Xeon)."]}